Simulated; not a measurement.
{"formula": "TiMnRu2", "space_group": "Fm-3m", "property": "Bader charges", "method": {"name": "r²SCAN, with Bader's analysis of the density", "program": "our DFT code", "known_error": "In our tests on over 100 crystals, our DFT code's and VASP's mean charges of an element differed by 0.01 e in the median, and by about 0.3 e at most, in perchlorates, where our DFT code's match a calculation with all the electrons."}, "notes": ["A Bader charge is not an oxidation state: in a salt it's usually smaller, and in an alloy it also counts how the atoms share the space.", "Our own script averages the atoms' charges, and gives any maximum of the density on a bond between two like atoms of a non-metal or metalloid to those atoms.", "Electrons between the atoms, as in an electride, count as an atom's unless the density has a maximum there.", "The remaining notes are on the crystal's structure and ground state.", "r²SCAN can give a metal moments that are too large, or that the real one lacks, and can choose the wrong order."], "caution": "The crystal's structure or ground state is in some doubt; see the notes after the results.", "values": {"mean_charges_e": {"Ti": 1.45, "Mn": 0.64, "Ru": -1.05}, "mean_basin_volumes_Å3": {"Ti": 9.0, "Mn": 10.6, "Ru": 18.2}}, "structure": {"cell": {"a": 6.07}, "sites": [["Ti", "4a", 0, 0, 0], ["Mn", "4b", 0.5, 0.5, 0.5], ["Ru", "8c", 0.25, 0.25, 0.25]], "relaxed_in": "r²SCAN", "starting_structure": "a calculated one from the Alexandria database"}, "ground_state": {"method": "r²SCAN", "program": "our DFT code", "energy_above_hull_meV_per_atom": 32, "magnetic_order": "antiferromagnetic"}, "notes_on_the_results": {"notes": ["The remaining notes are on the crystal's structure and ground state.", "In its magnetic order, a distortion strains the crystal by up to 0.4%, which is averaged out in the structure that is given."]}, "run_times": {"this_property": ["Our DFT code, r²SCAN single point with Bader charges (8 atoms, 864 k-points, spin-polarised): 28 s on 16 vCPUs (Intel Xeon)."]}}